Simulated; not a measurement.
{"subject": "Segregation of N as an interstitial to the coincidence interface of tetragonal WSi2(110) with Si-terminated 3C-SiC(111)", "series": ["Guests as interstitials at the coincidence interface of tetragonal WSi2(110) with Si-terminated 3C-SiC(111), in which the guest changes", "N as an interstitial at the interfaces of WSi2 (C11b), in which the other material or the faces that meet changes"], "method": "Plane-wave PAW r²SCAN, at a cutoff of 510 eV, with no spin–orbit coupling, zero-point energy or entropy. The periodic cell has 144 sites and one guest for every 0.71 nm² of the interface, 9.0 Å from its images. Its size is fixed, and its second interface, whose atoms are held, is 13.6 Å away across the WSi2. The learned potential PET-MAD proposed forms at the interface from 66 starts. r²SCAN relaxed 6 of those forms, mostly the likeliest to be lowest. The perfect crystal, in a cell of 81 sites, was searched likewise. Throughout, the perfect crystal included, the guest is an added atom. It may prefer another sort of site, which isn't compared here. A guest beside a vacancy wasn't tried, and a large one may lie lower there. Nor was it tried on the sites of the SiC or inside that, where it may lie lower. Relaxations ran to 0.015 eV/Å, looser than the program's default, on 6 k-points with a Gaussian smearing of 0.25 eV. Each energy is a single point on 35 k-points, at a smearing of 0.15 eV, with a search for lower electronic states, extrapolated to no smearing. In those the program solves a few k-points and interpolates to the rest, which isn't its default, and the search's trials take a coarser mesh. The other cells' meshes are about as dense. The other methods are such single points on r²SCAN's lowest structures, scaled to their own volume of WSi2: PBEsol (480 eV, lengths × 0.9988) and RPBE (480 eV, lengths × 1.011). Neighbours are an element's atoms up to 1.25 times as far as its nearest. A segregation energy is a form's energy less that of the guest's lowest form in the perfect crystal, so a negative one means that the interface binds it. The perfect crystal's lowest form was also relaxed in r²SCAN in a cell of 432 sites. That changes its lowest energy by -0.07 eV in r²SCAN, -0.06 eV in PBEsol and -0.06 eV in RPBE, and the segregation energies count from there. Whether the guest would dissolve or precipitate isn't tested.", "known_errors": "In our tests on 6 cases at interfaces, twice the area moved the lowest segregation energy by 0.04 eV on average (8% of the mean size, and at most 0.11 eV), and the change in the work of separation by 0.07 eV on average (8% of the mean size, and at most 0.18 eV). Harder searches on other potentials found a form over 0.05 eV lower, in the bulk or at the interface, in none of 20 random cases, and on the faces in 4 of 20. None of those tests had a compound wire or SiO2. An added guest in a conducting compound has many forms. In MoSi2 and WSi2 a defect's energy can converge slowly with the cell's size. So a weak binding's sign may differ at a lower coverage. ", "lab_check": "Too few measurements could be compared to pass or fail our segregation energies at interfaces. Against the only one, a loosely measured enthalpy at Al's interface with Al₂O₃, r²SCAN bound the guest too weakly, by 57% of the measured size.", "clean_interface": {"method": "r²SCAN", "surface_cells_of_wire_and_partner": [4, 9], "angle_between_their_shortest_lattice_vectors_deg": 0.2, "wire_strain_percent": 0, "partner_principal_strains_percent": [-1.7, -2.5], "wire_thickness_A": 13.6, "partner_thickness_A": 10.5, "wire_atoms_in_a_full_layer": 12, "wire_atoms_added_at_the_interface": 0, "wires_outer_layers": [{"atoms": 12, "spacing_from_the_partners_first_layer_A": 2.44}], "pairs_across_the_interface": {"Si-C": {"shortest_A": 3.12}, "Si-Si": {"shortest_A": 2.34, "within_2.66_A": {"pairs_per_nm2": 2.8, "mean_A": 2.35}}, "W-C": {"shortest_A": 3.35}, "W-Si": {"shortest_A": 2.52, "within_3.28_A": {"pairs_per_nm2": 9.9, "mean_A": 2.79}}}, "work_of_separation_J_m2": 3.45, "work_of_parting_one_layer_within_the_wire_J_m2": 3.96, "found_by": "learned potentials' searches over translations and the number of the wire's formula units, with the lowest forms relaxed in r²SCAN. The orientation and termination were chosen, and the interface was kept sharp."}, "in_the_perfect_crystal": [{"form": "interstitial", "r²SCAN": {"nearest_site_of_the_clean_cell_A": 1.66, "guest_to_neighbours_A": {"Si": [1.76, 1.76], "W": [2.04, 2.04]}, "guest_Voronoi_volume_A3": 8.5, "largest_move_of_the_host_A": 0.22, "guest_Bader_charge_e": -2.21}}, {"form": "interstitial", "r²SCAN": {"nearest_site_of_the_clean_cell_A": 1.42, "guest_to_neighbours_A": {"Si": [1.72, 1.72], "W": [1.98, 2.38, 2.38]}, "guest_Voronoi_volume_A3": 9.6, "largest_move_of_the_host_A": 0.38, "guest_Bader_charge_e": -2.15, "above_the_lowest_eV": 0.58}}], "at_the_interface": [{"form": "interstitial, 0.3 Å from the plane", "such_places_per_nm2": 2.82, "r²SCAN": {"nearest_site_of_the_clean_cell_A": 1.45, "guest_to_neighbours_A": {"Si": [1.72, 1.84, 1.86], "W": [2.04]}, "guest_Voronoi_volume_A3": 10.1, "largest_move_of_the_host_A": 0.29, "guest_Bader_charge_e": -2.28, "segregation_energy_eV": -4.16}}, {"form": "interstitial, 0.3 Å from the plane", "such_places_per_nm2": 2.82, "r²SCAN": {"nearest_site_of_the_clean_cell_A": 1.56, "guest_to_neighbours_A": {"Si": [1.76, 1.82, 1.85], "W": [2.06]}, "guest_Voronoi_volume_A3": 10.1, "largest_move_of_the_host_A": 0.28, "guest_Bader_charge_e": -2.27, "segregation_energy_eV": -4.0}}, {"form": "interstitial, 0.3 Å from the plane", "such_places_per_nm2": 2.82, "r²SCAN": {"nearest_site_of_the_clean_cell_A": 1.55, "guest_to_neighbours_A": {"Si": [1.76, 1.82, 1.86], "W": [2.05]}, "guest_Voronoi_volume_A3": 10.0, "largest_move_of_the_host_A": 0.29, "guest_Bader_charge_e": -2.27, "segregation_energy_eV": -3.98}}, {"form": "interstitial, 0.2 Å from the plane", "such_places_per_nm2": 1.41, "r²SCAN": {"nearest_site_of_the_clean_cell_A": 1.15, "guest_to_neighbours_A": {"Si": [1.71, 1.78, 2.14]}, "guest_Voronoi_volume_A3": 10.4, "largest_move_of_the_host_A": 0.6, "guest_Bader_charge_e": -2.15, "segregation_energy_eV": -3.85}}, {"form": "interstitial, 0.3 Å from the plane", "such_places_per_nm2": 2.82, "r²SCAN": {"nearest_site_of_the_clean_cell_A": 1.11, "guest_to_neighbours_A": {"Si": [1.74, 1.86, 1.98], "W": [2.4, 2.48]}, "guest_Voronoi_volume_A3": 10.2, "largest_move_of_the_host_A": 0.66, "guest_Bader_charge_e": -2.2, "segregation_energy_eV": -3.85}}, {"form": "interstitial, 0.4 Å from the plane", "such_places_per_nm2": 2.82, "r²SCAN": {"nearest_site_of_the_clean_cell_A": 1.0, "guest_to_neighbours_A": {"Si": [1.72, 1.83, 1.95], "W": [2.37, 2.45]}, "guest_Voronoi_volume_A3": 10.1, "largest_move_of_the_host_A": 0.75, "guest_Bader_charge_e": -2.24, "segregation_energy_eV": -3.16}}], "lowest_form": {"segregation_energy_eV": {"r²SCAN": -4.16, "PBEsol": -3.56, "RPBE": -3.57}, "agreement": "The methods agree on the sign. In r²SCAN, PBEsol and RPBE the interface binds the guest. They span 0.60 eV, or 14% of the largest."}, "cohesion": {"method": "The cell is parted between its two materials by 13 Å of vacuum, with a dipole correction, and relaxed. The change in the work of separation is the guest's energy on the faces less that in its lowest form at the interface (Rice and Wang's measure), so a positive one strengthens it and a negative one embrittles it. This is ideal brittle parting, with no plasticity, and it matters only as far as the guest gathers there. r²SCAN relaxed 7 of the potential's forms on the faces. The two materials stay joined at the cell's second interface.", "lab_check": "This sort missed its lab check, of the sign of a guest's effect on adhesion. With the guest in the lowest form that counted on either face, r²SCAN (in some cases r²SCAN+rVV10) had the right sign in 12 of 13 cases where it lowers a measured adhesion, and in 6 of 11 where it raises one (3 of 11 before we found values on oxides' faces unsound, and stopped counting them). With the guest kept on the wire's face those were 9 of 13 and 9 of 11. Most of the measurements are loose, and a bare face can be far more reactive than a real one.", "doubts": ["Some of these results are doubtful; see the notes after them."], "with_the_guest_on_the_face_of_the_wire": {"form": "added, 0.8 Å beyond the outermost plane of the face of WSi2", "r²SCAN": {"guest_to_neighbours_A": {"Si": [1.74, 1.74], "W": [2.39, 2.39]}, "largest_move_of_the_host_A": 0.24, "guest_Bader_charge_e": -2.11, "change_in_work_function_eV": 0.22, "segregation_energy_eV": -4.66}, "change_in_work_of_separation_eV_per_guest": {"r²SCAN": -0.5, "PBEsol": -0.57, "RPBE": -0.57}, "at_this_coverage": {"r²SCAN": {"J_m2": -0.11, "percent_of_the_clean_work": -3.3}}, "agreement": "The methods agree on the sign. In r²SCAN, PBEsol and RPBE it lowers the work of this parting, which isn't the easiest. They span 0.07 eV, or 12% of the largest."}, "with_the_guest_on_the_face_of_the_other_material": {"form": "added, 1.1 Å beyond the outermost plane of the face of SiC", "r²SCAN": {"guest_to_neighbours_A": {"Si": [1.85, 1.86, 1.86]}, "largest_move_of_the_host_A": 0.24, "guest_Bader_charge_e": -2.15, "change_in_work_function_eV": -0.11, "segregation_energy_eV": -4.68}, "change_in_work_of_separation_eV_per_guest": {"r²SCAN": -0.52, "PBEsol": -1.04, "RPBE": -0.9}, "at_this_coverage": {"r²SCAN": {"J_m2": -0.12, "percent_of_the_clean_work": -3.4}}, "agreement": "The methods agree on the sign. In r²SCAN, PBEsol and RPBE it lowers the work of separation of the interface. They span 0.52 eV, or 50% of the largest."}, "notes_on_the_results": {"doubts": ["In r²SCAN, PBEsol and RPBE, on the faces, the cell without the guest is magnetic, and the guest can change its moments."]}}, "structure": {"about": "The lowest form at the interface, relaxed in r²SCAN, in Å, from the guest outwards. The interface is normal to z.", "cell": [[9.029, 0.0, 0.0], [4.459, 7.851, 0.0], [-0.456, -0.265, 24.148]], "atoms": "N 0.00 0.00 0.00; Si 0.02 -0.06 1.72; Si 1.53 -0.12 -1.01; Si -0.70 -1.39 -1.02; W -0.91 1.47 -1.08; C 1.56 -0.93 2.15; C -0.03 1.69 2.26; C -1.53 -0.92 2.19; Si 1.43 2.70 -0.76; Si -3.11 0.04 -0.84; Si -1.50 2.52 1.45; W 1.51 -2.66 -1.22; Si 1.53 -2.66 1.34; Si -3.01 -0.01 1.55; Si 1.46 2.57 1.64; Si 3.05 0.04 1.49; W 0.34 -0.65 -3.32; Si -1.60 -2.66 1.46; Si 0.32 1.95 -3.23; Si -1.92 0.66 -3.23; W 3.67 1.29 -1.00; C -0.02 -3.53 2.01; W -3.00 -2.58 -1.01; Si 3.74 -1.34 -1.03; C 2.96 1.72 2.26; C -3.05 1.73 2.14; Si 2.58 0.67 -3.26; Si -1.93 -1.95 -3.26; Si 1.53 -0.92 4.04; Si -1.53 -0.92 4.07; Si -0.03 1.71 4.12; Si 2.62 -1.96 -3.31; Si 0.34 -3.28 -3.32; C 0.00 -1.80 4.63; C -1.55 0.83 4.69; C 1.49 0.82 4.72; W -1.95 3.27 -3.33; C -4.51 -0.90 2.16; C -3.00 -3.54 2.26; W 2.55 3.27 -3.28; Si 4.42 2.51 1.45; Si 0.00 -3.53 3.95; Si -3.05 1.72 4.03; Si -4.40 -2.63 1.47; W -4.17 -0.65 -3.29; Si 2.98 1.71 4.11; Si 3.68 3.89 -1.02; Si 1.46 -0.01 -5.54; W -0.79 1.29 -5.54; Si -0.78 -1.32 -5.54; C -0.05 3.45 4.71; C 3.03 -1.80 4.69; C -3.03 -1.78 4.73; Si 4.82 1.95 -3.24; Si -4.52 -0.91 4.05; Si -3.00 -3.53 4.11; Si -4.15 -3.27 -3.25; Si 1.45 2.61 -5.53; Si -3.05 -0.01 -5.52; W 1.48 -2.63 -5.56; C 2.99 3.46 4.70; C 4.50 0.83 4.71; Si 5.93 2.68 -1.01; Si -5.30 -3.88 -1.04; Si -0.01 -1.79 6.53; Si -1.55 0.83 6.56; Si 1.48 0.83 6.58; W 3.71 1.30 -5.54; Si 3.75 -1.31 -5.53; Si -0.82 3.91 -5.54; W -3.03 -2.63 -5.54; C -0.03 -0.05 7.15; C -5.97 -3.54 2.03; Si -0.05 3.46 6.58; Si 3.01 -1.79 6.59; Si -3.03 -1.77 6.61; Si 3.68 3.90 -5.54; C -1.56 2.58 7.15; C 1.48 2.59 7.19; C 1.50 -2.66 7.18; C -1.52 -2.65 7.19; W 0.35 -0.68 -7.79; C 2.97 -0.04 7.26; C -3.03 -0.04 7.27; Si 2.98 3.46 6.56; Si -5.99 -3.53 3.98; Si 4.49 0.82 6.60; Si 0.33 1.94 -7.80; Si -1.90 0.65 -7.81; Si 2.60 0.64 -7.81; Si -1.90 -1.99 -7.80; C 5.97 3.47 4.61; Si 2.60 -1.99 -7.81; Si 0.37 -3.29 -7.82; Si 5.97 2.60 -5.54; W -1.94 3.25 -7.79; W 2.58 3.25 -7.80; W -4.16 -0.67 -7.77; C 4.48 2.57 7.19; C -4.52 -2.67 7.27; Si -0.03 -0.04 9.01; Si 4.84 1.94 -7.81; Si -4.14 -3.29 -7.81; Si 5.97 3.46 6.51; Si -1.56 2.58 9.01; Si 1.49 2.60 9.07; Si -1.50 -2.63 9.06; Si 1.49 -2.66 9.06; Si 2.98 -0.04 9.19; Si -3.03 -0.03 9.18; C -0.03 1.71 9.56; C 1.41 -0.92 9.75; C -1.47 -0.90 9.76; W -0.79 1.29 -10.02; Si 1.45 -0.02 -10.08; Si -0.75 -1.34 -10.10; C -0.02 -3.53 9.62; C -3.02 1.76 9.76; C 2.98 1.75 9.81; Si 4.49 2.58 9.06; Si -3.03 -0.02 -10.02; W 1.49 -2.65 -10.04; Si 1.47 2.60 -10.13; Si -4.54 -2.65 9.19; W 3.73 1.28 -10.02; Si 3.74 -1.34 -10.01; W -3.02 -2.64 -10.02; C -4.55 -0.91 9.76; Si -0.81 3.87 -10.08; C -2.97 -3.53 9.81; Si 3.70 3.89 -10.13; Si -0.09 1.68 11.43; W -0.10 -0.94 11.82; Si 5.98 2.61 -10.10; C -6.07 -3.58 9.75; Si -0.06 -3.56 11.50; Si 2.13 0.33 11.88; Si -2.34 0.37 11.92; Si -2.38 -2.26 11.78; Si 2.18 -2.25 11.88; W 2.14 2.98 11.85; W -2.37 2.96 11.82; Si 4.38 1.63 11.78; W -4.60 -0.95 11.99; Si -4.62 -3.58 11.88"}, "run_times": ["relaxations with the learned potential PET-MAD, which propose the guest's sites, 4 runs (81 to 144 atoms): 175 to 255 s each on 16 vCPUs (AMD EPYC, Intel Xeon).", "r²SCAN relaxation, 18 runs (81 to 145 atoms): 79 to 850 s each on 8 vCPUs (AMD EPYC, Intel Xeon).", "r²SCAN single point, with a search for lower electronic states, in the DFT code, 5 runs (81 to 82 atoms): 287 to 564 s each on 8 vCPUs (AMD EPYC, Intel Xeon).", "PBEsol stresses of the perfect crystal, for its lattice, in the DFT code (3 atoms): 22 s on 16 vCPUs (AMD EPYC).", "PBEsol single point, with a search for lower electronic states, in the DFT code, 4 runs (81 to 82 atoms): 125 to 263 s each on 8 vCPUs (AMD EPYC, Intel Xeon).", "RPBE stresses of the perfect crystal, for its lattice, in the DFT code (3 atoms): 25 s on 16 vCPUs (AMD EPYC).", "RPBE single point, with a search for lower electronic states, in the DFT code, 4 runs (81 to 82 atoms): 126 to 252 s each on 8 vCPUs (AMD EPYC).", "r²SCAN single point, with a search for lower electronic states, in the DFT code, 7 runs (144 to 145 atoms): 280 to 1,022 s each on 16 vCPUs (AMD EPYC, AMD EPYC 9755, Intel Xeon).", "PBEsol single point, with a search for lower electronic states, in the DFT code, 2 runs (144 to 145 atoms): 170 to 278 s each on 16 vCPUs (AMD EPYC, Intel Xeon).", "RPBE single point, with a search for lower electronic states, in the DFT code, 2 runs (144 to 145 atoms): 206 to 332 s each on 16 vCPUs (AMD EPYC, Intel Xeon).", "r²SCAN relaxation, in which at least one calculation stopped for want of memory, 10 runs: 384 to 1,980 s each on 8 vCPUs (AMD EPYC, Intel Xeon).", "r²SCAN relaxation, 10 runs (144 to 145 atoms): 336 to 1,781 s each on 16 vCPUs (AMD EPYC, Intel Xeon).", "r²SCAN single point, with a search for lower electronic states, in the DFT code, in which at least one calculation stopped for want of memory, 4 runs: 157 to 349 s each on 16 vCPUs (Intel Xeon).", "r²SCAN single point, with a search for lower electronic states, in the DFT code, 4 runs (144 to 145 atoms): 537 to 959 s each on 32 vCPUs (AMD EPYC, AMD EPYC 9755, Intel Xeon).", "PBEsol single point, with a search for lower electronic states, in the DFT code, in which at least one calculation stopped for want of memory, 4 runs: 157 to 338 s each on 16 vCPUs (Intel Xeon).", "PBEsol single point, with a search for lower electronic states, in the DFT code, 4 runs (144 to 145 atoms): 322 to 908 s each on 32 vCPUs (AMD EPYC, AMD EPYC 9755, Intel Xeon).", "RPBE single point, with a search for lower electronic states, in the DFT code, in which at least one calculation stopped for want of memory, 4 runs: 131 to 213 s each on 16 vCPUs (AMD EPYC, Intel Xeon).", "RPBE single point, with a search for lower electronic states, in the DFT code, 4 runs (144 to 145 atoms): 283 to 1,053 s each on 32 vCPUs (AMD EPYC, AMD EPYC 9755, Intel Xeon).", "r²SCAN relaxation (433 atoms): 19 s on one H100.", "r²SCAN single point, with a search for lower electronic states, in the DFT code, 2 runs (432 to 433 atoms): 78 to 108 s each on one H100.", "PBEsol single point, with a search for lower electronic states, in the DFT code, 2 runs (432 to 433 atoms): 27 to 39 s each on one H100.", "RPBE single point, with a search for lower electronic states, in the DFT code, 2 runs (432 to 433 atoms): 27 to 43 s each on one H100."]}